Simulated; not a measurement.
{"film": "amorphous InGaZnO₄ of low density (4.75 g/cm³)", "defect": "one H in an oxygen vacancy", "method": "Plane-wave PAW DFT in VASP 6.6.1, with the potentials In_d, Ga_d_GW, Zn, O and H, at 450 eV, in a periodic amorphous cell of about 72 metal atoms, made self-consistent at the one k-point (¼, ¼, ¼). Each run begins with a rough one in PBEsol, which in a charged cell gives a BRMIX warning, as it starts from neutral atoms. Every run is a single point at a structure that r²SCAN relaxed in our DFT code, in a cell that a learned potential had quenched. A defect's structure is a minimum from a search about one site. It needn't be the lowest there, nor its charge the stable one. The cell has one defect for about 100 O, and a uniform background cancels any charge. Its O are matched to the perfect film's by the least movement, which also names any vacant site, and a distance from the defect is from the nearest of that site and its H. r²SCAN and LAK are meta-GGAs, and HSE06 is a screened hybrid. A quadrupole coupling, as NMR sees it, is C_Q = eQV_zz/h, where V_zz is the largest principal value in size of the electric field gradient at the nucleus, with the atoms at rest and no spin. η is that tensor's asymmetry, from 0 to 1, and near 1 the sign of C_Q means little. Q is 2.85783 for ²H, −25.58 for ¹⁷O, 772 for ¹¹⁵In, 107 for ⁷¹Ga and 122 for ⁶⁷Zn, in mb (Pyykkö, Mol. Phys. 116, 1328, 2018), the last good to 8%. The cores are frozen, so their polarisation is left out. The atoms described are any H, any hydroxyl's O, the nearest metal to any H on metal and, where electrons are trapped, the nearby metal or pair of metals whose spheres gain most s electrons in r²SCAN. Beside an H, those must also match the metals that hold the electrons in our DFT code. If that leaves no O or no metal, the most changed one is added, which is that within 4 Å whose 1s level the defect moves most, up or down. In, Ga and Zn count as bonded to O within 2.65, 2.35 and 2.5 Å, and to H within 2.45, 2.2 and 2.25, and H to O within 1.3.", "film's_making": "The film is modelled by 8 cubic, periodic and stoichiometric cells of 168 atoms, with no surface and no hydrogen of their own. A learned potential cooled each from a melt, at 10 K/ps from 1,900 to 700 K, in a swollen box that it then released, which left it less dense, with wider voids. r²SCAN relaxed the cells to zero pressure, though a cube keeps a shear stress of about 1 GPa, and aged them: it put a vacancy (neutral, and +2) or a proton at each O, or a hydride beside each metal atom, relaxed, undid that and relaxed again, and kept any form that was over 0.04 eV lower with no O–O or metal–metal bond. A wider search can still find lower ones. A sputtered or ALD film isn't made so, and its structure may differ.", "known_errors": "Against PySCF's r²SCAN with all electrons in 11 small molecules, the gradients at In, Ga and Zn were on average 10 to 12% too small with the usual potentials, and 2 to 4% with semicore ones, which free the next s and p shells. With either they were about 4% too small at O, and 3% too large at H. In four cells of amorphous InGaZnO₄, semicore potentials raised In's by 10%, Ga's by 9% and Zn's by 4%. No value here is corrected for that. In five defects' cells with the usual potentials, a cutoff of 600 eV or four k-points moved an element's in r²SCAN by under 1% on average. No larger cell was tried, and no second code has repeated a film.", "lab_check": "Against seven measured couplings of Zn, Ga and O in crystalline oxides and hydroxides, r²SCAN's median miss was 20%, which misses our bar of 15%, LAK's 20% and HSE06's 18%. r²SCAN's were 20 to 26% too small at three Ga, 43% at the one Zn, and up to 17% too large at three O. With semicore potentials, which we tried afterwards, its median miss was 18%. We found none at In or H, or in a film.", "series": "Quadrupole couplings: single H atoms in oxygen vacancies in amorphous InGaZnO₄ of low density (4.75 g/cm³)", "cell": {"name": "cell 1, site 100", "atoms_with_no_defect": "In24 Ga24 Zn24 O96", "side_Å": 13.92, "film's_density_g/cm³": 4.75}, "charge": "+1", "hydrogen_is": "H on metal", "metals_about_the_vacant_site_in_the_perfect_film": "InGaZn2", "atoms_within_4_Å_of_the_defect_or_described_below,_by_their_numbers_in_this_cell,_xyz_in_Å": "the vacant site: 0.43 -0.12 -0.26; H 167: 0.00 0.00 0.00; Zn 53: -0.71 -0.09 -1.48; Zn 67: 0.41 1.22 1.08; Ga 26: 1.03 -2.21 -0.38; O 113: 2.54 -1.14 -0.39; O 164: 0.84 -0.22 -2.60; In 8: 2.48 0.57 -1.58; O 79: -0.78 -2.23 -0.99; O 155: 2.10 1.81 0.07; O 105: 1.35 -0.18 2.31; O 137: -1.64 1.56 1.54; O 156: -1.51 -1.26 2.23; O 93: -2.24 1.00 -1.69; O 151: 1.02 -2.69 1.41; Zn 58: 2.70 -1.30 1.54; In 4: -2.31 -2.34 0.60; Ga 46: 0.20 -1.63 2.92; O 96: -3.48 -0.90 -0.20; In 16: -3.34 1.38 0.21; Ga 44: -2.35 0.29 2.75; O 90: 1.58 -3.16 -1.92; Ga 40: 1.50 -1.78 -3.34; O 152: 0.97 2.56 2.56; O 144: -0.36 3.81 0.11", "nuclei": [{"nucleus": "²H of atom 167", "is": "an H on metal", "neighbours_(and_how_many_O_each_metal_has)": "Zn at 1.65 Å (3 O), Zn at 1.68 Å (4 O); nearest O at 2.56 and 2.68 Å", "C_Q_MHz": {"r²SCAN": 0.074, "LAK": 0.076, "HSE06": 0.077}, "η": {"r²SCAN": 0.3, "LAK": 0.29, "HSE06": 0.3}}, {"nucleus": "¹⁷O of atom 79", "is": "the most changed O within 4 Å", "neighbours_(and_how_many_O_each_metal_has)": "Ga at 1.91 Å (4 O), In at 2.14 Å (5 O), Zn at 2.20 Å (3 O), In at 2.21 Å (4 O)", "from_the_defect_Å": 2.54, "in_the_perfect_film": "Ga at 2.03 Å (5 O), In at 2.09 Å (5 O), In at 2.16 Å (4 O), Zn at 2.21 Å (4 O)", "moved_from_there_Å": 0.12, "in_the_perfect_film_in_r²SCAN": {"C_Q_MHz": -1.52, "η": 0.84}, "C_Q_MHz": {"r²SCAN": 2.1, "LAK": 1.96, "HSE06": 2.28}, "η": {"r²SCAN": 0.66, "LAK": 0.77, "HSE06": 0.57}}, {"nucleus": "⁶⁷Zn of atom 53", "is": "the nearest metal to an H on metal", "neighbours": "O at 1.89, 1.91 and 2.20 Å; H at 1.65 Å; nearest metal Ga at 2.96 Å", "from_the_defect_Å": 1.65, "in_the_perfect_film": "O at 1.89, 1.94, 1.95 and 2.21 Å; nearest metal Ga at 2.89 Å", "moved_from_there_Å": 0.34, "in_the_perfect_film_in_r²SCAN": {"C_Q_MHz": 27.7, "η": 0.94}, "C_Q_MHz": {"r²SCAN": 30.8, "LAK": 31.3, "HSE06": 31.4}, "η": {"r²SCAN": 0.7, "LAK": 0.68, "HSE06": 0.71}}], "other_atoms_within_4_Å": {"columns": "the atom (and its neighbours), its distance from the defect in Å, C_Q in MHz in the perfect film in r²SCAN, the same here in r²SCAN, LAK and HSE06, and η here in r²SCAN", "rows": ["Zn 67 (4 O and 1 H, was 5 O) 1.68 18.7 17.1 17.6 17.6 0.63", "Ga 26 (4 O, was 5 O) 2.18 6.1 32.1 32.2 33.0 0.04", "O 113 (InGaZn, was In2GaZn) 2.35 2.72 4.72 4.49 4.87 0.70", "O 164 (InGaZn) 2.38 4.14 4.38 4.10 4.48 0.24", "In 8 (4 O, was 5 O) 2.53 248 305 298 319 0.64", "O 155 (In2GaZn) 2.57 4.17 4.71 4.38 4.93 0.08", "O 105 (InGaZn2) 2.68 3.17 2.66 2.61 2.68 0.31", "O 137 (In2GaZn) 2.73 -2.93 -2.99 -2.82 -3.12 0.84", "O 156 (InGa2) 2.97 6.23 6.28 5.92 6.46 0.04", "O 93 (InGaZn2) 2.98 3.28 3.04 2.90 3.11 0.44", "O 151 (InGa2Zn) 3.12 -3.09 -3.49 -3.35 -3.59 0.56", "Zn 58 (4 O) 3.13 29.3 31.9 32.4 32.4 0.56", "In 4 (4 O) 3.34 -360 -399 -395 -430 0.52", "Ga 46 (5 O) 3.35 17.2 18.2 18.2 18.6 0.16", "O 96 (In2Zn) 3.60 -5.01 -5.37 -5.04 -5.66 0.78", "In 16 (6 O) 3.62 159 -176 -174 -187 0.99", "Ga 44 (4 O) 3.63 15.8 15.1 15.2 15.6 0.83", "O 90 (InGa3) 3.65 3.50 3.56 3.41 3.63 0.19", "Ga 40 (4 O) 3.66 27.2 -27.9 -28.0 -29.4 0.92", "O 152 (In3Zn) 3.75 -3.07 -2.77 -2.64 2.93 0.96", "O 144 (InZn2) 3.83 -3.75 -3.74 -3.42 -3.98 0.56"]}, "run_times": ["r²SCAN ground state, with core levels and field gradients, in VASP, 2 runs (168 atoms): 685 to 841 s each on 16 vCPUs (AMD EPYC, Intel Xeon).", "LAK ground state, with core levels and field gradients, in VASP (168 atoms): 1,140 s on 16 vCPUs (Intel Xeon).", "HSE06 ground state, with core levels and field gradients, in VASP (168 atoms): 3,894 s on 16 vCPUs (AMD EPYC)."]}